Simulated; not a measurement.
{"formula": "Al3BC3", "space_group": "R-3m", "property": "random alloy", "of": {"alloy": "(Al1-xBx)4C3", "x": 0.25}, "method": {"name": "r²SCAN on a special quasirandom cell of 126 atoms, at 0 K and without the entropy of mixing; the gap is HSE06's without spin–orbit coupling, self-consistent on one k-point, plus what a dense mesh adds in the end members, and with degenerate band edges averaged", "program": "The DFT code, and icet 4.0 for the arrangement", "known_error": "In our tests on 150 semiconductors to which it gave 1 to 4 eV, HSE06 missed the measured gap by 0.3 eV on average, and was up to about 1 eV too narrow in ionic ones."}, "notes": ["The distances are means over each shared site's 1 or 3 nearest atoms in the structure that is given, and leave out any bond that the cell has formed since.", "B is spread evenly over 2 kinds of site, though real atoms may prefer one.", "Coordinates of k are in the reciprocal axes of the conventional cell."], "caution": "Some of these results are doubtful; see the notes after them.", "structure": {"cell": {"a": 3.217, "c": 24.324}, "sites": [[{"Al": 0.75, "B": 0.25}, "6c", 0, 0, 0.1271], [{"Al": 0.75, "B": 0.25}, "6c", 0, 0, 0.2935], ["C", "3a", 0, 0, 0], ["C", "6c", 0, 0, 0.2191]], "relaxed_in": "r²SCAN", "starting_structure": "one between the relaxed Al4C3 and B4C3, both begun in the structure of Al4C3, which is a measured one from the Crystallography Open Database"}, "values": {"band_gap_eV": 1.99, "band_gap_with_spin_orbit_eV": 1.99, "gap_type": null, "bowing_at_this_x_eV": null, "end_members_gaps_in_this_structure_eV": {"Al4C3": 2.15, "B4C3": 1.73}, "mixing_energy_meV_per_atom": 81.4, "interaction_parameter_eV_per_shared_site": 0.759, "formation_energy_eV_per_atom": -0.016, "density_g_per_cm3": 2.92, "volume_Å3_per_atom": 10.38, "volume_above_vegards_law_percent": 3.9, "mean_lengths_of_the_given_structures_bonds_Å": {"Al–C": 1.96, "B–C": 1.65}}, "ground_state": {"method": "r²SCAN", "program": "dft", "energy_above_hull_meV_per_atom": 203}, "notes_on_the_results": {"notes": ["The cell didn't keep the structure that is given, since its atoms lie 0.30 Å (rms) from their sites, so its values are those of a distorted form.", "The conduction bottom has only 46% of its weight at zone-boundary point k = (0.5, 0, 0.5), unlike an end member's, so the gap counts as neither direct nor indirect. It may be narrower in a larger cell.", "The bowing has no value, since a band edge is unlike the end members'. Taken as they stand, the gaps would give 0.32 eV.", "Among measured and predicted phases the hull is of Al3BC3 (P6_3cm), and lies 122 meV per atom below the end members in this structure, from which the mixing energy is taken.", "The structure is the supercell's average, in Al4C3's symmetry, and the atoms lie up to 0.86 Å from its sites. A learned potential took the relaxation's first steps, and DFT finished it.", "The formation energy is relative to α-rhombohedral B, fcc Al and graphite.", "The crystal lies 203 meV per atom above another structure of this formula, one from the Materials Project in space group P6_3cm. That structure has a formation energy of −0.220 eV per atom and 11.4 Å³ per atom, and is listed with 42 atoms in its primitive cell. On its own mesh of k-points, that structure's gap is 2.1 eV in r²SCAN."]}, "run_times": {"this_property": ["r²SCAN single point, 2 runs (7 atoms): 3 s (121 k-points, spin-polarised) and 3 s (578 k-points) on 4 vCPUs (AMD EPYC).", "r²SCAN relaxation (7 atoms, 121 k-points, 5 steps): 3 s on 4 vCPUs (AMD EPYC).", "r²SCAN single point with band energies, 2 runs (7 atoms, 121 k-points): 3 s (bands at 95 k-points) and 9 s (bands at 22 k-points) on 4 vCPUs.", "The learned potential PET-MAD, first guess at the structure, which DFT may not use (7 atoms): 14 s on 4 vCPUs (AMD EPYC).", "r²SCAN single point, 4 runs (7 atoms): from 4 s (242 k-points, spin-polarised) to 13 s (1,024 k-points) on 4 vCPUs, summing to 29 s.", "r²SCAN relaxation (7 atoms, 432 k-points, 11 steps): 12 s on 4 vCPUs (Intel Xeon).", "r²SCAN relaxation (126 atoms, 2×2×2 k-mesh, 7 steps): 29 s on 16 vCPUs (AMD EPYC).", "r²SCAN single point with band energies, 5 runs (7 atoms): from 4 s (242 k-points, bands at 19 k-points) to 7 s (242 k-points, bands at 20 k-points) on 4 vCPUs, summing to 30 s.", "r²SCAN single point with band energies (126 atoms, 1 k-point, bands at 5 k-points): 18 s on 16 vCPUs (Intel Xeon).", "The learned potential PET-MAD, relaxations of the shaken end members, with the choice of their supercell (126 atoms): 35 s on 4 vCPUs (Intel Xeon).", "HSE06 single point with band energies, 4 runs (7 atoms, bands at 5 k-points): from 4 s to 10 s (both of those: 18 k-points) on 16 vCPUs, summing to 34 s.", "icet and the learned potential PET-MAD, search for a special quasirandom structure, and its relaxation to start DFT from (126 atoms): 65 s on 4 vCPUs (Intel Xeon).", "r²SCAN+SOC single point with band energies, 2 runs (7 atoms, 18 k-points, bands at 5 k-points): 6 to 7 s each on 4 vCPUs (Intel Xeon).", "HSE06 single point with unfolded bands (126 atoms, 1 k-point, bands at 3 k-points): 7.8 min on 16 vCPUs (Intel Xeon).", "Together these used 2.7 vCPU-hours.", "Its runs, timed or not, include those on its pure end members."]}}